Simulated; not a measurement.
{"formula": "SrNb2O6", "space_group": "C2/m", "property": "core-level shift in X-ray photoemission", "of": {"line": "Nb 3d", "reference": "niobium, in space group 229"}, "method": {"name": "r²SCAN without spin–orbit coupling, with a core electron taken out of one atom in a supercell of 54 atoms, and the valence electrons relaxed (ΔSCF). Our own script subtracts the reference crystal's result", "program": "VASP 6.6.1, with our DFT code and pydefect 0.10.1 for a charged supercell's images", "known_error": "In our tests on 16 lines of oxides with a gap, 11 shifts were 0.4 to 1.5 eV above the measured ones, by 1.1 on average, and the others, which were Ti's and those of the narrow-gap Bi₂O₂Se, were up to 0.8 below them."}, "notes": ["The hole leaves the supercell charged. The screening part includes a correction of +0.58 eV for its periodic images, with the electrons' permittivity of 3.4 to 4.1 that our DFT code gives in r²SCAN.", "Counted from the valence band's top, as the known error's measurements of such crystals are too, a shift tells as much of that top as of the atom's charge. Counted from the Fermi level, as most spectra are, the line would lie higher by up to that top's real distance from the conduction band. The top is r²SCAN's, whose error differs between kinds of state, so a small shift between two crystals with unlike tops may be the functional's.", "A positive shift is a higher binding energy than the reference's. The initial-state part is from the level's depth in the ground state, and the screening part is positive where the hole is screened less well than in the reference. Satellites, vibrations and surfaces are left out.", "The level's depth is from the crystal's own cell, and the screening part from two runs of the supercell with the same settings, with the hole and without. There the hole's atom is a species of its own, and the others may have softer PAW files.", "The reference was calculated at its measured structure.", "The remaining notes are on the crystal's structure and ground state.", "In a wide-gap oxide of Ti, V, Nb, Ta, Mo or W, the gap in r²SCAN is typically 0 to 15% below the measured edge of absorption, by our tests."], "values": {"binding_energy_from_the_valence_band_top_eV": 204.42, "binding_energy_shift_eV": 2.12, "initial_state_part_eV": 0.02, "screening_part_eV": 2.1, "counted_from": "the valence band's top", "reference_counted_from": "the Fermi level"}, "structure": {"cell": {"a": 9.989, "b": 3.868, "c": 7.539, "beta": 114.58}, "sites": [["Sr", "2a", 0, 0, 0], ["Nb", "4i", 0.1776, 0, 0.6214], ["O", "4i", 0.0153, 0, 0.6775], ["O", "4i", 0.3, 0, 0.4342], ["O", "4i", 0.3266, 0, 0.8626]], "relaxed_in": "r²SCAN", "starting_structure": "a calculated one from the Alexandria database"}, "ground_state": {"method": "r²SCAN", "program": "our DFT code", "energy_above_hull_meV_per_atom": 23, "magnetic_order": "none"}, "notes_on_the_results": {"notes": ["The remaining notes are on the crystal's structure and ground state.", "The crystal lies 23 meV per atom above another structure of this formula, a measured one (COD 1530911) in space group P2_1/c."]}, "run_times": {"this_property": ["Our DFT code, r²SCAN DFPT permittivity and Born charges with their ground state (9 atoms, 72 k-points, further k-points of its own for the field's response): 11 s on 16 vCPUs (AMD EPYC).", "pydefect, image-charge correction: 2 s on 4 vCPUs (AMD EPYC).", "Its runs, timed or not, include those on its reference."]}}